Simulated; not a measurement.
{"formula": "NaNpTaO6", "space_group": "P-31c", "property": "relaxed structure and formation energy", "method": {"name": "r²SCAN+U (U = 1 eV on Np)", "program": "dft", "known_error": "On 18 oxides and halides of Np and Pu in our tests, each left out of the fit of its elements' energies, it missed measured formation enthalpies by 0.04 eV per atom on average, but, partly against estimated enthalpies, it put some halides 0.05 to 0.27 too low."}, "notes": ["A learned potential took the relaxation's first steps, and DFT finished it. No distortion of lower symmetry was looked for, except any that an order of spins or orbitals brings, so the crystal may be unstable against one.", "The values with spin–orbit coupling rest on a further run, with no atom moved and the spins started along c. All the others leave it out.", "The hull is built from a list of measured and predicted phases of these elements, in the same method. Most of those were relaxed by a learned potential and then loosely by DFT, which in a few left the potential's cell as it was.", "The energies of the metals with a U, and of O₂, F₂ and Cl₂, each have a shift that is fitted to measured formation enthalpies.", "The formation energy is relative to bcc Na, Np's fitted energy, bcc Ta and O₂'s fitted energy.", "Our list of phases has no other structure of this formula, so none was compared.", "The moments on neptunium are the spins alone, without the orbital moment, which opposes the spin and is usually as large or larger. The real moments on neptunium, and their order, may be quite different, or they may vanish.", "Neptunium has no stable isotope, so this crystal is radioactive.", "The formation energy isn't corrected for spin–orbit coupling.", "In our tests on NpO₂ and PuO₂, the gap in r²SCAN+U was 0.9 to 1.4 eV too narrow (against the measured gaps in McCleskey et al., J. Appl. Phys. 113, 013515, 2013).", "With spin–orbit coupling a gap in r²SCAN+U is usually too narrow, so it needn't be nearer the real one than the gap without.", "r²SCAN+U can choose the wrong magnetic order, or give one to a crystal that really has none."], "caution": "Some of these results are doubtful; see the notes after them.", "values": {"formation_energy_eV_per_atom": -2.855, "energy_above_hull_meV_per_atom": 92, "band_gap_eV": 2.44, "gap_is_direct": false, "least_direct_gap_eV": 2.56, "density_g_per_cm3": 6.92, "volume_Å3_per_atom": 14.32, "magnetic_order": "ferromagnetic", "kind_of_order_is_decided_in_this_method": false, "net_moment_μB_per_formula_unit": 1.0, "band_gap_with_spin_orbit_eV": 2.24, "dimensions_of_bonding": 3, "is_polar": false, "nearest_neighbours_Å": {"Ta–O": 1.99, "Np–O": 2.07, "Na–O": 2.49}, "neighbours": {"Na": "6 O at 2.49 Å [NaO₆ octahedron]", "Np": "6 O at 2.07 Å [NpO₆ octahedron, angles 76 to 96°]", "Ta": "6 O at 1.99 Å [TaO₆ octahedron, angles 79 to 94°]", "O": "1 Ta at 1.99 Å, 1 Np at 2.07 Å and 1 Na at 2.49 Å"}, "shortest_distances_of_other_pairs_Å": {"Np–Ta": 3.17}, "lowest_mixture_of_other_formulas": [{"formula": "Na2Np2O7", "space_group": "C2/m", "share_of_atoms": 0.489, "formation_energy_eV_per_atom": -2.768, "structure_is_by_analogy": true}, {"formula": "NpTa3O10", "space_group": "Fddd", "share_of_atoms": 0.311, "formation_energy_eV_per_atom": -3.246, "structure_is_by_analogy": true}, {"formula": "Na2Ta4O11", "space_group": "R-3c", "share_of_atoms": 0.189, "formation_energy_eV_per_atom": -3.09, "structure_is_from": "the Materials Project"}, {"formula": "O2", "share_of_atoms": 0.011}], "energy_above_that_mixture_meV_per_atom": 92}, "structure": {"cell": {"a": 5.492, "c": 9.864}, "sites": [["Na", "2b", 0, 0, 0], ["Np", "2c", "1/3", "2/3", 0.25], ["Ta", "2d", "2/3", "1/3", 0.25], ["O", "12i", 0.01, 0.3782, 0.6427]], "relaxed_in": "r²SCAN+U (U = 1 eV on Np)", "before_relaxation": {"source": "a calculated one from the Alexandria database", "space_group": "P-31c", "cell": {"a": 5.53, "c": 10.212}, "sites": [["Na", "2b", 0, 0, 0], ["Np", "2c", "1/3", "2/3", 0.25], ["Ta", "2d", "2/3", "1/3", 0.25], ["O", "12i", 0.0091, 0.3789, 0.6451]]}}, "notes_on_the_results": {"notes": ["Another state ties with parallel spins, which are shown by convention.", "The lowest orders that were compared lie within 1 meV per magnetic atom of each other, so in this method the crystal would order only below about 10 K, if at all, unless other pairs of spins couple more strongly.", "Through its 6 O, Na shares corners with 6 Np and 6 Ta. Through its 6 O, Np shares edges with 3 Ta, and corners with 6 Na. Through its 6 O, Ta shares edges with 3 Np, and corners with 6 Na.", "The magnetic order is undecided, since the lowest states are too close to rank with confidence.", "The gap depends on the order: in r²SCAN+U and on the same k-points, another state, with opposed spins and no net moment, has a gap that is 0.12 eV wider.", "Occupations of the f shells' natural orbitals, out of 1 for each spin, with U = 1 eV on Np: Np, majority 1.00, 0.40, 0.34 × 2, 0.13 × 3 and minority 0.30, 0.24 × 2, 0.12 × 3, 0.02. These 5f orbitals are found without spin–orbit coupling, which would mix them, so the real states are combinations of them.", "The electrons with a U may settle in several states, and this is the lowest that a search found in this cell.", "The band gap is indirect, from Γ to M. Both edges of the gap belong to the majority spin. The least direct gap within one spin lies at a point near k = (0.37, −0.17, 0.07). Here k is in the reciprocal axes of the conventional cell."]}, "run_times": {"relaxation_and_ground_state": ["The learned potential PET-OMat, first guess at the structure, which DFT may not use (18 atoms): 13 s on 4 vCPUs (AMD EPYC).", "r²SCAN+U single point, 8 runs: from 9 s (18 atoms, 32 k-points, light settings) to 48 s (18 atoms, 48 k-points, spin-polarised) on 4 vCPUs (Intel Xeon), summing to 4.2 min.", "r²SCAN+U single point, 7 runs (spin-polarised): from 23 s (18 atoms, 192 k-points) to 2.0 min (36 atoms, 96 k-points) on 16 vCPUs (Intel Xeon), summing to 4.9 min.", "r²SCAN+U search for the lowest filling of the orbitals, 2 runs (18 atoms, 12 k-points, spin-polarised, light settings): 15 s to 3.5 min each on 4 vCPUs (Intel Xeon).", "r²SCAN+U relaxation (18 atoms, 48 k-points, spin-polarised, 6 steps): 51 s on 16 vCPUs (Intel Xeon).", "r²SCAN+U single point with band energies, 2 runs (18 atoms, 192 k-points, spin-polarised): 35 s (bands at 52 k-points) and 39 s (bands at 30 k-points) on 16 vCPUs (Intel Xeon).", "r²SCAN+U single point with band energies (18 atoms, 32 k-points, bands at 14 k-points, spin-polarised): 57 s on 4 vCPUs (Intel Xeon).", "r²SCAN+U+SOC single point with band energies, 2 runs (18 atoms, 32 k-points): 1.7 min (bands at 14 k-points) and 3.4 min (with a search for the band edges over many further k-points) on 16 vCPUs.", "Together these used 3.8 vCPU-hours."]}}